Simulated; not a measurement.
{"film": "amorphous Zr₂Al₂O₇", "guest": "Zr", "method": "Plane-wave PAW DFT in our DFT code, at Γ, in fixed periodic cells with one added atom of the guest. Many starts were proposed by a learned potential, and r²SCAN found every structure here, with a cutoff of 330 eV, coarse grids and a held total spin. Energies are single points at those structures, with a free spin and the program's search for lower electronic states, in r²SCAN, r²SCAN+rVV10 and PBEsol at 570 eV, and in HSE06 and DD-PBE0 at 510 eV. (The cutoffs are smooth, and the program's warnings quote their upper ends, 10% higher.) Another method may prefer another site, spin or path than r²SCAN's. DD-PBE0 is PBE0 with 1/ε∞ of exact exchange, here 0.26. A full shell with a wide gap was tested for a magnetic state only in r²SCAN. There is no spin–orbit coupling, and no thermal or zero-point term. A cell's highest filled and lowest empty Kohn–Sham levels are given where they lie at the guest, shifted for its images, which can put them outside the gap.", "cells": "The film is modelled by 6 periodic cells, with no surface, which were chosen from 8 for a low energy and a wide gap. First the learned potential PET-MAD-S 1.6 quenched them from the melt at a median rate of about 60 K/ps, with springs to keep hot anions from pairing. r²SCAN, in an earlier build of our DFT code, then aged each by keeping whichever of over 100 local disturbances lowered it, and r²SCAN+rVV10 relaxed it to zero stress. This record uses 2 of them.", "check_against_measurements": "We found no measured energy of solution or charge level to check these against. Ten ions' bonds in silica, two silicate glasses and As₂Se₃ were a mean of 3.7% from those in X-ray absorption, and mostly too long, which missed our mark of 3%. The measured ions have compensating charges nearby, which these lack, and six are in a glass of another composition.", "known_errors": "Cells scatter by a median 0.14 eV, and in 10 trials another seed's first search moved the stablest energy by a mean of 0.15 eV (each about 6% of a typical one), and at worst by 0.65 eV. In cells four times as large, 9 energies at charge +1 moved by a mean of 0.02 eV (about 1%), 16 at +2 by 0.10 eV (2%), and 10 at higher charges by 0.25 eV (5%), and at worst by 0.53 eV. About a tenth of charged sites have a potential that is centred away from the guest, and can be further off. VASP's r²SCAN, at the same structures, differed from 21 energies of solution by a mean of 0.04 eV (1.5%). A search twice as hard found a site over 0.1 eV lower for 16 of 81 charges, and ended that much higher for 3. Real films have rarer and deeper sites, and other defects, than a few small cells do, and their density may differ.", "film_alone": {"atoms_in_a_cell": {"Al": 20, "O": 70, "Zr": 20}, "density_g_per_cm3": 4.74, "r²SCAN_permittivity_at_Γ_as_a_median_of_three_cells": {"static": 15.85, "optical": 3.91}, "gap_at_Γ_eV": {"r²SCAN": 4.27, "r²SCAN+rVV10": 4.26, "PBEsol": 3.74, "HSE06": 5.4, "DD-PBE0": 6.26}}, "definitions": "An energy of solution is that of moving one atom from its own crystal (hcp Zr, relaxed in each semilocal method on a dense mesh), or from the vacuum, to the lowest site found in a cell. Any electrons go to or from the middle of that method's gap. A real contact sets another Fermi level, and each eV higher adds the charge × 1 eV, so a negative energy needn't mean that the metal dissolves. A charge is the whole cell's, and needn't be the guest's oxidation state. Its images are corrected by Kumagai and Oba's scheme. Charges from 0 to +4 were tried. A learned potential relaxed over 100 starts in a cell, in its voids and its bonds, and at each charge r²SCAN relaxed the lowest few and some others. In cell 1 r²SCAN also started from low sites found there for Hf, W and Pt. In cell 2 r²SCAN also started from low sites found there for Ti, Ru and Mo. The guest replaces no atom, so a slow reaction with the film could end lower. A charge has values only if r²SCAN leaves no loose electron, hole or spin in the film in at least half of the cells, though the film's own bonds may take up or give a pair of electrons. A level under 0 or over the gap lies in a band. Two of the film's atoms count as bonded up to 0.33 Å over their covalent radii's sum, unless both are Si, Ge, B or P and they share two or more N, O or C neighbours. A bond is listed as broken or made only if their distance also changes by over 0.5 Å, and a metal's contacts with metals, Si or Ge aren't listed.", "stablest_charge_at_mid-gap": {"r²SCAN": "+4", "r²SCAN+rVV10": "+4", "PBEsol": "+4", "HSE06": "+4", "DD-PBE0": "+4"}, "its_mean_energy_of_solution_eV": {"from_its_crystal": {"r²SCAN": -5.05, "r²SCAN+rVV10": -5.25, "PBEsol": -4.66}, "from_the_free_atom": {"r²SCAN": -10.72, "r²SCAN+rVV10": -11.2, "PBEsol": -11.45, "HSE06": -11.54, "DD-PBE0": -11.67}}, "references'_moments_μB": {"the_free_atom": 4.0}, "mean_charge_levels_over_the_valence_edge_eV": {"r²SCAN": {"+4/+2": 3.41}, "r²SCAN+rVV10": {"+4/+2": 3.38}, "PBEsol": {"+4/+2": 2.99}, "HSE06": {"+4/+2": 4.25}, "DD-PBE0": {"+4/+2": 4.72}}, "methods_agree_on": {"the_stablest_charge": true, "the_sign_from_its_crystal": true, "the_sign_from_the_free_atom": true}, "by_charge": {"+2": {"mean_from_its_crystal_eV": {"r²SCAN": -2.51, "r²SCAN+rVV10": -2.73, "PBEsol": -2.42}, "mean_from_the_free_atom_eV": {"r²SCAN": -8.18, "r²SCAN+rVV10": -8.69, "PBEsol": -9.21, "HSE06": -8.44, "DD-PBE0": -8.5}, "r²SCAN_lowest_sites": {"cell 1": {"from_its_crystal_eV": -2.06, "charge_correction_in_that_eV": 0.21, "film's_bonds_changed": {"broken": {"Al–O": 6, "Zr–O": 11}, "made": {"Al–O": 11, "Zr–O": 10}}, "neighbours_Å": "O 2.06, O 2.14, O 2.16, O 2.18, O 2.19, O 2.29, O 2.84", "guest's_Bader_charge_e": 2.29, "cell's_moment_μB": 0, "atoms_within_3.6_Å_of_the_guest_xyz": "O 0.15 -0.12 2.05; O -1.72 -1.24 0.28; O 2.14 -0.09 0.29; O 0.55 1.22 -1.72; O 0.51 -1.31 -1.68; O -1.08 1.84 0.82; O -1.82 -0.21 -2.17; Al -0.16 -0.14 -2.93; Zr -1.13 -1.83 2.24; Zr 2.33 -1.99 -0.77; Al -2.30 2.15 -0.36; Zr 1.92 -1.13 2.27; Al -2.38 -1.72 -1.40; Al 3.26 1.33 0.46"}, "cell 2": {"from_its_crystal_eV": -2.96, "charge_correction_in_that_eV": 0.27, "film's_bonds_changed": {"broken": {"Al–O": 15, "Zr–O": 18}, "made": {"Al–O": 13, "Zr–O": 18}}, "neighbours_Å": "O 2.01, O 2.05, O 2.12, O 2.13, O 2.17, O 2.20, O 3.00", "guest's_Bader_charge_e": 2.64, "cell's_moment_μB": 0, "atoms_within_3.6_Å_of_the_guest_xyz": "O 0.80 -0.90 1.60; O -1.72 0.33 1.07; O 0.43 2.05 0.35; O 0.59 -1.26 -1.62; O -1.00 0.87 -1.72; O -1.60 -1.30 -0.76; O 1.91 0.90 -2.13; Al -0.76 -2.55 -1.81; Zr -3.02 0.21 -1.15; Zr -1.35 -0.37 2.97; Zr -0.67 2.94 -1.38; Zr 0.17 0.34 -3.31; Al -2.28 -2.50 0.41; O -0.73 -3.44 -0.06; O -1.89 -2.16 2.08; O 3.42 -0.66 -0.65; Zr 1.13 2.38 2.40; O -0.71 1.72 3.06"}}}, "+4": {"mean_from_its_crystal_eV": {"r²SCAN": -5.05, "r²SCAN+rVV10": -5.25, "PBEsol": -4.66}, "mean_from_the_free_atom_eV": {"r²SCAN": -10.72, "r²SCAN+rVV10": -11.2, "PBEsol": -11.45, "HSE06": -11.54, "DD-PBE0": -11.67}, "r²SCAN_lowest_sites": {"cell 1": {"from_its_crystal_eV": -4.34, "charge_correction_in_that_eV": 1.16, "film's_bonds_changed": {"broken": {"Al–O": 6, "Zr–O": 12}, "made": {"Al–O": 11, "Zr–O": 10}}, "neighbours_Å": "O 2.03, O 2.08, O 2.10, O 2.15, O 2.17, O 2.20, O 2.77", "guest's_Bader_charge_e": 2.67, "cell's_moment_μB": 0, "atoms_within_3.6_Å_of_the_guest_xyz": "O 0.25 -0.43 1.97; O -1.49 -1.42 0.30; O 0.55 1.13 -1.68; O 2.10 -0.35 0.32; O -1.09 1.68 0.83; O 0.56 -1.42 -1.59; O -1.79 -0.32 -2.09; Al -0.15 -0.27 -2.89; Al -2.35 1.99 -0.33; Al -2.30 -1.86 -1.32; Zr -1.18 -1.92 2.36; Zr 2.48 -2.11 -0.86; O 2.05 2.61 0.77; Zr 2.07 -1.27 2.44; Al 3.22 1.14 0.51; Al -1.16 2.27 2.54; O -3.52 0.73 -0.16"}, "cell 2": {"from_its_crystal_eV": -5.76, "charge_correction_in_that_eV": 1.18, "film's_bonds_changed": {"broken": {"Al–O": 15, "Zr–O": 18}, "made": {"Al–O": 14, "Zr–O": 19}}, "neighbours_Å": "O 1.99, O 2.05, O 2.12, O 2.12, O 2.19, O 2.19", "guest's_Bader_charge_e": 2.65, "cell's_moment_μB": 0, "atoms_within_3.6_Å_of_the_guest_xyz": "O 0.77 -0.82 1.65; O -1.74 0.37 1.01; O 0.60 -1.18 -1.65; O 0.41 2.05 0.37; O -1.59 -1.25 -0.83; O -0.99 0.96 -1.71; O 1.78 1.15 -2.18; Al -0.71 -2.52 -1.87; Zr -0.68 2.93 -1.21; Zr -3.02 0.28 -1.16; Zr -1.35 -0.29 2.95; Al -2.27 -2.41 0.38; Zr 0.13 0.44 -3.33; O -0.71 -3.35 -0.11; O -1.89 -2.09 2.06; O 3.39 -0.49 -0.69; Al 2.14 -1.76 2.22; O -0.70 1.81 2.99"}}}}, "charges_with_no_value": {"0": "In r²SCAN much of the spin lies in the film, away from the guest, in most or all of the cells.", "+1": "In r²SCAN an electron lies in the film, away from the guest, in most or all of the cells.", "+3": "In r²SCAN an electron lies in the film, away from the guest, in most or all of the cells."}, "doubts": ["Some of these results are doubtful; see the notes after them."], "notes_on_the_results": {"doubts": ["At charge +2 in cell 2, in r²SCAN, r²SCAN+rVV10, PBEsol, HSE06 and DD-PBE0, an electron lies in the film, away from the guest."]}, "run_times": ["the guest's starting places, by geometry alone, 2 runs: 7 s each on 4 vCPUs (AMD EPYC 9755).", "relaxations with a learned potential, and not DFT, 20 runs (111 atoms): 5 to 21 s each on one shared H100.", "relaxations at each charge, in r²SCAN at the searches' cutoff, in our DFT code, 2 runs (111 atoms): 70 to 109 s each on one H100.", "relaxations at each charge, in r²SCAN at the searches' cutoff, in our DFT code, 8 runs (111 atoms): 104 to 981 s each on 4 vCPUs (AMD EPYC 9755).", "relaxations of the film with the guest taken out, in r²SCAN at the searches' cutoff, in our DFT code, 5 runs (110 atoms): 251 to 398 s each on 4 vCPUs (AMD EPYC 9755).", "single points in r²SCAN, with the search for lower states, in our DFT code, 5 runs (110 atoms): 161 to 219 s each on 8 vCPUs (AMD EPYC 9755).", "single points in r²SCAN, then r²SCAN+rVV10, then PBEsol, with the search for lower states, in our DFT code, 8 runs (110 to 111 atoms): 90 to 530 s each on 8 vCPUs (AMD EPYC, AMD EPYC 9755).", "single points in HSE06, then DD-PBE0, with the search for lower states, in our DFT code, 2 runs (110 atoms): 14 to 20 s each on one H200.", "single points in HSE06, then DD-PBE0, with the search for lower states, in our DFT code, 6 runs (111 atoms): 15 to 84 s each on one H100.", "the free atom in r²SCAN, in our DFT code (1 atoms): 1,480 s on 8 vCPUs (AMD EPYC 9755).", "the free atom in r²SCAN+rVV10, in our DFT code (1 atoms): 1,393 s on 8 vCPUs (AMD EPYC 9755).", "the free atom in PBEsol, in our DFT code (1 atoms): 1,204 s on 8 vCPUs (AMD EPYC 9755).", "the free atom in HSE06, in our DFT code (1 atoms): 2,988 s on 8 vCPUs (AMD EPYC 9755).", "the free atom in DD-PBE0, in our DFT code (1 atoms): 1,924 s on 8 vCPUs (AMD EPYC 9755).", "the guest's own crystal, relaxed in r²SCAN, in our DFT code (2 atoms): 22 s on 8 vCPUs (AMD EPYC 9755).", "the guest's own crystal, relaxed in r²SCAN+rVV10, in our DFT code (2 atoms): 23 s on 8 vCPUs (AMD EPYC 9755).", "the guest's own crystal, relaxed in PBEsol, in our DFT code (2 atoms): 19 s on 8 vCPUs (AMD EPYC 9755)."]}